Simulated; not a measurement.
{"formula": "CeHf7O16", "space_group": "P1", "property": "surface energy and band edges", "of": {"face": "(1 0 1)", "terminations": ["half a plane of O, with O at 0.28 Å, O at 0.42 Å and O at 0.60 Å beneath it as cut", "half a plane of O, with O at 0.76 Å and O at 0.85 Å beneath it as cut"]}, "method": {"name": "r²SCAN on a slab", "program": "dft"}, "notes": ["The cut leaves half of one plane on each side, and a face that ends in a whole plane can have very different values.", "The cut breaks 14.0 Hf–O (2.04 to 2.29 Å) and 2.1 Ce–O (2.35 Å) bonds per nm², for the two new faces together.", "The slab's two sides differ, so its energy and stress are their means, and any pair of numbers is in the order of the terminations.", "The slab is bare and stoichiometric. A learned potential (PET-OMat) chose its cut.", "The values leave out spin–orbit coupling.", "The remaining notes are on the crystal's structure and ground state.", "The gap in r²SCAN is typically 20 to 30% too narrow, by our tests.", "With spin–orbit coupling a gap in r²SCAN is usually too narrow, so it needn't be nearer the real one than the gap without."], "caution": "Some of these results are doubtful; see the notes after them.", "structure": {"cell": {"a": 7.175, "b": 7.263, "c": 7.323, "alpha": 60.39, "beta": 60.82, "gamma": 89.68}, "sites": [["Ce", "1a", 0.0023, 0.0022, -0.0019], ["Hf", "1a", 0.0262, 0.5426, 0.9484], ["Hf", "1a", 0.0468, 0.026, 0.4463], ["Hf", "1a", 0.4942, 0.0048, 0.5104], ["Hf", "1a", 0.5095, 0.4938, 0.0093], ["Hf", "1a", 0.522, 0.0413, 0.9453], ["Hf", "1a", 0.5367, 0.5188, 0.4494], ["Hf", "1a", 0.9918, 0.5157, 0.5098], ["O", "1a", 0.0025, 0.3403, 0.8346], ["O", "1a", 0.1247, 0.8931, 0.7357], ["O", "1a", 0.1734, 0.8742, 0.2228], ["O", "1a", 0.1776, 0.3576, 0.1166], ["O", "1a", 0.3072, 0.4824, 0.3537], ["O", "1a", 0.3712, 0.6757, 0.6178], ["O", "1a", 0.4018, 0.1703, 0.697], ["O", "1a", 0.4065, 0.116, 0.2439], ["O", "1a", 0.4896, 0.8112, 0.8515], ["O", "1a", 0.6162, 0.3974, 0.7494], ["O", "1a", 0.6561, 0.8439, 0.1289], ["O", "1a", 0.6726, 0.3887, 0.2016], ["O", "1a", 0.8153, 0.0088, 0.3499], ["O", "1a", 0.8731, 0.1701, 0.6353], ["O", "1a", 0.8761, 0.6771, 0.7083], ["O", "1a", 0.8963, 0.6036, 0.2544]], "relaxed_in": "r²SCAN", "starting_structure": "an ordered model of a disordered alloy, made by putting other elements into a structure from the Materials Project or the Crystallography Open Database and relaxing it with the learned potential PET-OMat", "slab": {"atoms": 144, "thickness_A": 17.8, "surface_cell": {"a": 7.34, "b": 12.68, "gamma": 88.8}}}, "values": {"mean_surface_energy_J_per_m2": null, "ionisation_energy_eV": null, "electron_affinity_eV": null}, "ground_state": {"method": "r²SCAN", "program": "dft", "energy_above_hull_meV_per_atom": 44, "magnetic_order": "none"}, "notes_on_the_results": {"notes": ["As cut, the slab has an electric field inside, from a polar cut or from charge that passes between its sides, and it wasn't relaxed. Another termination of this face needn't have one. Such a field tilts a slab's levels, and makes its energy depend on its thickness. So its figures are unreliable, and none is given as a value.", "The remaining notes are on the crystal's structure and ground state.", "The ground state's band edges weren't searched for again with spin–orbit coupling, so its gap with that may be too wide."], "on_the_method": {"known_error": "None applies, since it gives no value."}}, "run_times": {"this_property": ["The learned potential PET-OMat, first guess at the structure, which DFT may not use (24 atoms): 14 s on 4 vCPUs (AMD EPYC).", "The learned potential PET-OMat, screening and relaxations of candidate slabs, 4 runs (at most 128 atoms): from 2.9 min (1 face) to 6.3 min (13 faces) on 16 vCPUs (AMD EPYC), summing to 16 min.", "r²SCAN single point, 29 runs: from 44 s (48 atoms, 24 k-points) to 74 min (144 atoms, 6 k-points, cell with vacuum) on 16 vCPUs, summing to 11 h.", "r²SCAN single point, 4 runs (24 atoms): from 42 s (36 k-points) to 70 s (45 k-points) on 4 vCPUs (AMD EPYC), summing to 4.0 min.", "r²SCAN single point, 8 runs (144 atoms, cell with vacuum): from 74 min (6 k-points) to 2.4 h (40 k-points) on 32 vCPUs, summing to 15 h.", "r²SCAN single point, with its SCF unconverged, 2 runs (144 atoms, 6 k-points, cell with vacuum): 46 to 58 min each on 16 vCPUs (AMD EPYC).", "r²SCAN relaxation in a fixed cell, 4 runs (6 k-points, cell with vacuum): from 28 min (96 atoms, 8 steps) to 2.3 h (144 atoms, 9 steps) on 16 vCPUs (AMD EPYC), summing to 4.9 h.", "r²SCAN single point with band energies, 2 runs (144 atoms, bands at 17 k-points, cell with vacuum): 43 min (6 k-points) and 1.7 h (12 k-points) on 16 vCPUs (AMD EPYC).", "r²SCAN single point with band energies, 2 runs (24 atoms, bands at 1 k-point): 43 s (3×3×3 k-mesh) and 64 s (36 k-points) on 4 vCPUs (AMD EPYC).", "HSE06 single point with band energies (24 atoms, 36 k-points, bands at 1 k-point): 4.9 min on 16 vCPUs (Intel Xeon).", "HSE06 single point (96 atoms, 2 k-points, cell with vacuum): 80 min on 16 vCPUs (AMD EPYC).", "HSE06 single point (96 atoms, 6 k-points, cell with vacuum): 3.6 h on 32 vCPUs (AMD EPYC).", "Together these used 944 vCPU-hours.", "These runs were for 9 cuts of its faces together."]}}